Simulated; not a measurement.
{"formula": "BiInGa2S6", "space_group": "C2/c", "property": "electric field gradients and quadrupole couplings", "method": {"name": "r²SCAN", "program": "dft", "known_error": "In our tests on 74 crystals, 83 quadrupole couplings of various elements lay typically 10% from the measured ones, and within 25% four times in five, though small ones can be far off."}, "notes": ["The gradients are for atoms at rest. Vzz is the tensor's principal value of largest size. A coupling is the size of eQVzz/h, for the isotope's tabulated quadrupole moment Q (Stone, IAEA, INDC(NDS)-0833, 2021, and for Bi arXiv:2503.19488). A site's number counts its element's sites in the structure's order. The gradients are calculated with harder PAW data than usual, which can change the gradients at elements other than Bi by about a tenth.", "Spin–orbit coupling is left out, which can move the gradients at and beside Bi and In. In our tests it moved some heavy elements' by next to nothing, and Bi's in Bi₂Se₃ by over half."], "caution": "The crystal's structure or ground state is in some doubt; see the notes after the results.", "structure": {"cell": {"a": 12.255, "b": 11.786, "c": 6.571, "beta": 101.11}, "sites": [["Bi", "4e", 0, 0.1015, 0.25], ["In", "4e", 0, 0.7144, 0.25], ["Ga", "8f", 0.188, 0.4134, 0.2956], ["S", "8f", 0.1214, 0.101, 0.6548], ["S", "8f", 0.1275, 0.2582, 0.1032], ["S", "8f", 0.1397, 0.4225, 0.6164]], "relaxed_in": "r²SCAN", "starting_structure": "a calculated one from the Alexandria database"}, "values": {"sites": {"Bi": {"Vzz_1e21_V_per_m2": 6.57, "asymmetry": 0.32, "Vzz_axis": "at 47° to its shortest bond (to S)", "isotope": "209Bi", "quadrupole_coupling_size_MHz": 67.0, "highest_NQR_line_MHz": 11.1}, "In": {"Vzz_1e21_V_per_m2": -11.2, "asymmetry": 0.26, "isotope": "115In", "quadrupole_coupling_size_MHz": 209, "highest_NQR_line_MHz": 34.6}, "Ga": {"Vzz_1e21_V_per_m2": -1.53, "asymmetry": 0.78, "isotope": "69Ga", "quadrupole_coupling_size_MHz": 6.32, "highest_NQR_line_MHz": 3.47}, "S1": {"Vzz_1e21_V_per_m2": 6.4, "asymmetry": 0.32, "isotope": "33S", "quadrupole_coupling_size_MHz": 10.7, "highest_NQR_line_MHz": 5.46}, "S2": {"Vzz_1e21_V_per_m2": -10.9, "asymmetry": 0.53, "isotope": "33S", "quadrupole_coupling_size_MHz": 18.2, "highest_NQR_line_MHz": 9.55}, "S3": {"Vzz_1e21_V_per_m2": -15.5, "asymmetry": 0.26, "isotope": "33S", "quadrupole_coupling_size_MHz": 25.9, "highest_NQR_line_MHz": 13.1}}}, "ground_state": {"method": "r²SCAN", "program": "dft", "energy_above_hull_meV_per_atom": 46, "magnetic_order": "none"}, "notes_on_the_results": {"notes": ["By Löwdin's projections, Bi's p orbital along the axis of Vzz holds 0.68 electrons, and the two across it 0.71 each on average. These counts move charge from anions to cations, so they compare only between sites with like neighbours, and to about 0.03 electron. In our tests an imbalance of under 0.2 electron followed the gradient poorly.", "The remaining notes are on the crystal's structure and ground state.", "Spin–orbit coupling narrows the gap in r²SCAN little, if at all. In our tests on such compounds of Pb, Bi or Po, that gap was typically 20 to 30% narrower than HSE06's, which may itself be too wide."]}, "run_times": {"this_property": ["r²SCAN single point with electric field gradients (20 atoms, 90 k-points, 800 eV cutoff): 30 s on 16 vCPUs (AMD EPYC).", "r²SCAN single point (20 atoms, 90 k-points): 17 s on 16 vCPUs (AMD EPYC).", "Together these used 13 vCPU-minutes."]}}